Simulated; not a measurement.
{"formula": "Cu2GeTe2Se", "space_group": "Imm2", "property": "Bader charges", "method": {"name": "r²SCAN+rVV10, with Bader's analysis of the density", "program": "our DFT code", "known_error": "In our tests on over 100 crystals, our DFT code's and VASP's mean charges of an element differed by 0.01 e in the median, and by about 0.3 e at most, in perchlorates, where our DFT code's match a calculation with all the electrons."}, "notes": ["A Bader charge is not an oxidation state: in a salt it's usually smaller, and in an alloy it also counts how the atoms share the space.", "Our own script averages the atoms' charges, and gives any maximum of the density on a bond between two like atoms of a non-metal or metalloid to those atoms.", "Electrons between the atoms, as in an electride, count as an atom's unless the density has a maximum there.", "The values leave out spin–orbit coupling.", "The remaining notes are on the crystal's structure and ground state.", "r²SCAN+rVV10 puts Cu's and Ag's filled d levels too high, so such a compound's gap is typically 0.6 to 1.1 eV too narrow, and can close."], "structure": {"cell": {"a": 4.221, "b": 12.36, "c": 5.664}, "sites": [["Cu", "4d", 0, 0.3411, 0], ["Ge", "2a", 0, 0, 0.013], ["Te", "4d", 0, 0.1711, 0.7449], ["Se", "2b", 0, 0.5, 0.7599]], "relaxed_in": "r²SCAN+rVV10", "starting_structure": "a calculated one from the Open Quantum Materials Database"}, "values": {"mean_charges_e": {"Cu": 0.25, "Ge": 0.59, "Te": -0.27, "Se": -0.56}, "mean_basin_volumes_Å3": {"Cu": 16.1, "Ge": 20.0, "Te": 33.8, "Se": 27.9}}, "ground_state": {"method": "r²SCAN+rVV10", "program": "our DFT code", "energy_above_hull_meV_per_atom": 30, "magnetic_order": "none"}, "run_times": {"this_property": ["Our DFT code, r²SCAN+rVV10 single point with Bader charges (6 atoms, 576 k-points): 39 s on 4 vCPUs (AMD EPYC)."]}}